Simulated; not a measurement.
{"formula": "KCo2CrCl8", "space_group": "R-3", "property": "magnetic ground state among collinear orders", "method": {"name": "r²SCAN+U+rVV10 (U = 2.3 eV on Co and 1 eV on Cr)", "program": "dft", "known_error": "On oxides and halides with a U in our tests, it told rightly whether a magnet has a net moment or is an antiferromagnet in 158 of 184, missed measured ordered moments by 0.3 μB on average, and gave an order to 10 of 11 that really have none. Its competing phases and elements may have used any of our builds. Put on one zero, their energies agreed within 0.13 meV per atom in nine of ten, but about one magnetic run in fifty ended in another state."}, "notes": ["The moments are spins alone, and a site's is that within a sphere whose radius is about 0.4 of its atom's shortest bond.", "A label such as Cl1 counts that element's sites, in the structure's order.", "In our tests on five chlorides and bromides, the gap in r²SCAN with a U was up to 1.5 eV too narrow."], "caution": "Some of these results are doubtful; see the notes after them.", "values": {"magnetic_order": "ferrimagnetic", "kind_of_order_is_decided_in_this_method": false, "net_moment_μB_per_formula_unit": 3.0, "magnetisation_T": 0.12, "site_moments_μB": {"Co": 2.55, "Cr": -2.71, "Cl1": 0.07, "Cl2": 0.05}, "list_of_orders": [{"order": "the ground state's order (spins opposed in all of the Co–Cr pairs at 4.05 Å and none of the Co–Co pairs at 5.94 Å)", "energy_meV_per_magnetic_atom": -19.4}, {"order": "spins opposed in all of the Co–Cr pairs at 4.05 Å and all of the Co–Co pairs at 5.94 Å", "energy_meV_per_magnetic_atom": -18.9}, {"order": "spins opposed in 2/3 of the Co–Cr pairs at 4.05 Å and 1/3 of the Co–Co pairs at 5.94 Å", "energy_meV_per_magnetic_atom": -13.1}, {"order": "parallel spins", "energy_meV_per_magnetic_atom": 0}]}, "structure": {"cell": {"a": 6.093, "c": 26.358}, "sites": [["K", "3a", 0, 0, 0], ["Co", "6c", 0, 0, 0.2426], ["Cr", "3b", 0, 0, 0.5], ["Cl", "6c", 0, 0, 0.3261], ["Cl", "18f", 0.0264, 0.327, 0.5519]], "relaxed_in": "r²SCAN+U+rVV10 (U = 2.3 eV on Co and 1 eV on Cr)", "starting_structure": "a calculated one from the Alexandria database"}, "ground_state": {"method": "r²SCAN+U+rVV10", "program": "dft", "energy_above_hull_meV_per_atom": 79}, "notes_on_the_results": {"notes": ["By their coarse meshes of k-points, the list's energies can be several meV off.", "The magnetic order is undecided, since the lowest states are too close to rank with confidence. One of them has opposed spins and no net moment, and the values are for another. Spins are opposed in all of the Co–Cr pairs at 4.05 Å and in none of the Co–Co pairs at 5.33 Å.", "This is the lowest state found from 16 collinear starts. The list's distances and energies, per Co or Cr atom, are from rougher runs with fewer k-points, on the structure relaxed from parallel spins. With the two compared states relaxed and with the full k-points, this state lies 19.8 meV per Co or Cr atom below parallel spins. The list leaves out further states, from −12.8 up.", "The electrons with a U may settle in several states, and this is the lowest that a search found in this cell."]}}